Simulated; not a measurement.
{"formula": "HfCuSiP", "space_group": "P4/nmm", "property": "orbital make-up of the electronic states", "method": {"name": "r²SCAN, with Löwdin's projections of the states", "program": "our DFT code", "known_error": "In our tests on 61 crystals, our DFT code and VASP agreed within 0.05 eV on a centre and 1 point on a share nine times in ten, but another choice of orbitals often changes a share by 10 to 60% of itself, and typically moves a centre by 0.1 eV, or by 0.3 for an early metal's d and 0.7 for a metal's p."}, "notes": ["Our DFT code projects the states on free atoms' orbitals, made orthogonal by Löwdin's method, and our own script averages over energy, so counts and shares are approximate.", "A shell's centre is the mean energy of the middle 80% of its filled states, over all its element's atoms, and its marks are the means around their 10% and 90% points. Its count includes its share of the bonds, so a formally empty shell has one too.", "Energies are from the Fermi level, and states are counted down to −12 eV, or −17 for Hf 5d, Si 3p and P 3p. A shell may have gaps between its marks, so its centre is a mean and needn't be a level. Weight in a distant band can pull a mark far out, and the centre too.", "Densities of states are of both spins, and are converged to about 5%, except beside narrow peaks and in dips. Those at the Fermi level are averaged over about 0.1 eV, so beside a steep edge they take in its tail.", "The rest of the states lies in shells that aren't named, such as most elements' outer s, or in no orbital, as between the atoms. Most metals' empty p shells aren't projected on, so their neighbours' counts and shares take in part of that weight.", "These states are calculated without spin–orbit coupling, which would split Hf 5d."], "values": {"filled_shells": {"Hf 5d": {"electrons_per_atom": 3.3, "centre_eV": -3.59, "lower_mark_eV": null, "upper_mark_eV": -1.2}, "Cu 3d": {"electrons_per_atom": 9.7, "centre_eV": -4.1, "lower_mark_eV": -5.7, "upper_mark_eV": -2.5}, "Si 3p": {"electrons_per_atom": 2.8, "centre_eV": -4.19, "lower_mark_eV": null, "upper_mark_eV": -1.5}, "P 3p": {"electrons_per_atom": 4.0, "centre_eV": -4.68, "lower_mark_eV": -7.2, "upper_mark_eV": -1.6}}, "states_at_the_fermi_level_per_eV_per_atom": 0.14, "mean_states_per_eV_per_atom_in_ranges_from_the_fermi_level": {"−1.5 to 0 eV": 0.23, "−0.3 to 0 eV": 0.1, "0 to 0.3 eV": 0.17, "0 to 1.5 eV": 0.29}, "shares_at_the_fermi_level_percent": {"Hf 5d": 44, "Si 3p": 22, "P 3p": 15, "Cu 3d": 6, "the rest": 12}, "states_at_the_fermi_level_per_eV_per_atom_of_its_element": {"Hf 5d": 0.25, "Cu 3d": 0.037, "Si 3p": 0.13, "P 3p": 0.087}}, "structure": {"origin_choice": 2, "cell": {"a": 3.55, "c": 9.45}, "sites": [["Hf", "2c", 0.25, 0.25, 0.2735], ["Cu", "2a", 0.75, 0.25, 0], ["Si", "2b", 0.75, 0.25, 0.5], ["P", "2c", 0.25, 0.25, 0.8272]], "relaxed_in": "r²SCAN", "starting_structure": "a calculated one from the Alexandria database"}, "ground_state": {"method": "r²SCAN", "program": "our DFT code", "energy_above_hull_meV_per_atom": 35, "magnetic_order": "none"}, "notes_on_the_results": {"notes": ["Part of Hf 5d lies far down, among the s bands, which pull its lower mark down to −9.1 eV, so that isn't given as a value.", "Part of Si 3p lies far down, among the s bands, which pull its lower mark down to −9.4 eV, so that isn't given as a value.", "Within 1.5 eV of the Fermi level the density of states, per eV and atom and averaged over about 0.1 eV, is highest (0.50) at the lower end of that range. Within 1.5 eV of the Fermi level it is lowest (0.098) at −0.20 eV."]}, "run_times": {"this_property": ["Our DFT code, r²SCAN single point with density of states (8 atoms, 400 k-points, 2,527-point k-mesh for the density of states): 14 s on 16 vCPUs (AMD EPYC)."]}}